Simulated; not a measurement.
{"material": "C2/m Hf₂Te(001) on Pm-3m ZrRu(100)", "family": "joints between two conductors", "design": {"substrate": "ZrRu", "film": "Hf2Te", "fit": 1}, "method": "One abrupt interface between two stoichiometric slabs in vacuum, at 0 K, with the film strained to the substrate. Indices are on the axes of each space group's standard setting. Each crystal was relaxed beforehand in r²SCAN+rVV10 in VASP. The learned potential PET-MAD ranked its faces and endings, and with D3 chose the arrangement, and but for magnetic metals and some other magnets set the film's thinning and inner displacements and each slab's far face, which DFT holds as they are. r²SCAN+rVV10 in our DFT code (PAW, 480 eV, dipole correction) relaxed up to 6 Å on each side of the interface, and the same atoms of each slab alone, for up to three pairs of endings. The values are those of the pair with the highest work of separation less the cost of its two cuts, which is the potential's less what the bare slabs gain in DFT.", "check_against_measurements": {"summary": "The works were compared with published values for 30 pairs. The 6 pairs of solid elements, whose values rest on estimated surface energies, were 0.27 J/m² off (root mean square), but the 24 of a metal on a carbide, nitride or boride, mostly measured as liquid drops and then raised by 28% (the median by which the solid metals' calculated surface energies exceed their liquids' measured surface tensions), were 1.3 J/m² too high on average, and their differences hardly beat predicting none (1.15 against 1.26 J/m²). The work functions of 41 faces, nearly all of elements, were 0.31 eV off, and 0.11 eV too low on average. Works between other compounds, and the distance, are unchecked. About a fifth of the library was added after this comparison: most of its magnets, ordered alloys and semimetals, every crystal of over 24 atoms, and those with Pr, Nd or a noble gas.", "properties": {"work of separation": {"bar": "missed, with an error in a change of 1.18 J/m², against a bar of 0.45 and 1.44 for predicting no change", "least_change_taken_as_resolved": "1.45 J/m²"}, "contact potential": {"bar": "missed, with an error in a change of 0.41 eV, against a bar of 0.30 and 0.82 for predicting no change", "least_change_taken_as_resolved": "0.45 eV"}}}, "warnings": ["Nothing tests how far the two crystals would react in time, or whether this interface could be grown. Other faces, endings or oxygen contents can give very different values."], "substrate": {"formula": "ZrRu", "space_group": "Pm-3m", "lattice_lengths_A": [3.254, 3.254, 3.254], "face": "(100)", "cells_in_the_ending": 1, "outer_planes_before_relaxing": "Ru, Zr at 1.6 Å", "on_the_relaxed_bare_face": "each element's outermost atom lies at a depth of 0.0 Å for Ru and 1.3 Å for Zr", "bare_work_function_eV": 4.01}, "film": {"formula": "Hf2Te", "space_group": "C2/m", "lattice_lengths_A": [15.157, 3.735, 10.036], "face": "(001)", "cells_in_the_ending": 1, "outer_planes_before_relaxing": "HfTe, Te at 0.7 Å, Hf at 2.2 Å, Hf at 2.6 Å", "on_the_relaxed_bare_face": "each element's outermost atom lies at a depth of 0.0 Å for Te and 0.3 Å for Hf", "note": "The lattice lengths are the unstrained crystal's, and the bare levels the strained film's.", "bare_work_function_eV": 3.4}, "fit": "4 cells of Hf₂Te(001) on 10 of ZrRu(100), with [010] along [012], in 105.9 Å² and 176 atoms; the film is strained by −2.6% and −4.0% in the plane and +2.2% along its normal", "values": {"work_of_separation_J_per_m2": 2.67, "shortest_distance_across_A": 2.47, "contact_potential_eV": -0.61}, "standard_errors": {}, "definitions": {"work_of_separation_J_per_m2": "The energy to part the interface into two relaxed slabs, with the film still strained.", "shortest_distance_across_A": "The shortest distance between an atom of the substrate and one of the film.", "contact_potential_eV": "The film's work function less the substrate's, on the bare faces that join."}, "search": ["the learned potential PET-MAD, with D3's dispersion, relaxed 32 placings of 2 pairs of endings, and has a work of separation of 2.99 J/m² for this one", "ZrRu ends, before relaxing and in one cell of its face, in Ru, Zr at 1.6 Å", "Hf₂Te ends, before relaxing and in one cell of its face, in HfTe, Te at 0.7 Å, Hf at 2.2 Å, Hf at 2.6 Å"], "other_endings": ["in the same DFT with ZrRu ending in Zr, Ru at 1.6 Å, which ranks 0.51 J/m² behind: contact potential −0.81 eV and work of separation 2.09 J/m², with a bare work function of 4.22 eV for ZrRu and Te–Zr nearest across (its joined cell's furthest atom, of Te, moved 0.44 Å)"], "bonding": "shortest distance across 2.47 Å (Hf–Ru, the film's atom first); contacts within 1.17 times their covalent radii and 0.7 Å of both atoms' shortest: Hf–Ru 9.4 per nm² at 2.47–3.10 Å, Te–Ru 10.4 per nm² at 2.55–3.22 Å", "structure": {"cell_A": [[3.254, 6.508, 0.0], [-13.016, 6.508, 0.0], [0.0, 0.0, 44.8]], "symbols": "Zr Ru Zr Ru Zr Ru Zr Ru Zr Ru Zr Ru Zr Ru Zr Ru Zr Ru Zr Ru Zr Ru Zr Ru Zr Ru Zr Ru Zr Ru Zr Ru Zr Ru Zr Ru Zr Ru Zr Ru Zr Ru Zr Ru Zr Ru Zr Ru Zr Ru Zr Ru Zr Ru Zr Ru Zr Ru Zr Ru Zr Ru Zr Ru Zr Ru Zr Ru Zr Ru Zr Ru Zr Ru Zr Ru Zr Ru Zr Ru Hf Te Te Hf Hf Hf Hf Hf Hf Te Te Hf Hf Te Te Hf Hf Hf Hf Hf Hf Te Te Hf Hf Te Te Hf Hf Hf Hf Hf Hf Te Te Hf Hf Te Te Hf Hf Hf Hf Hf Hf Te Te Hf Hf Te Te Hf Hf Hf Hf Hf Hf Te Te Hf Hf Te Te Hf Hf Hf Hf Hf Hf Te Te Hf Hf Te Te Hf Hf Hf Hf Hf Hf Te Te Hf Hf Te Te Hf Hf Hf Hf Hf Hf Te Te Hf", "substrate_atoms": 80, "positions_from_the_learned_potential_A": [[-9.76, 6.51, 6.77], [-8.14, 8.13, 8.32], [-9.76, 6.51, 10.01], [-8.14, 8.14, 11.63], [-9.76, 6.52, 13.26], [-8.12, 8.18, 14.85], [-9.75, 6.66, 16.49], [-7.99, 8.29, 17.98], [-9.76, 9.76, 6.77], [-8.14, 11.39, 8.32], [-9.76, 9.77, 10.01], [-8.14, 11.39, 11.63], [-9.76, 9.78, 13.3], [-8.13, 11.44, 14.86], [-9.75, 9.86, 16.63], [-8.1, 11.71, 18.03], [-6.51, 3.26, 6.77], [-4.88, 4.88, 8.32], [-6.5, 3.26, 10.01], [-4.88, 4.88, 11.63], [-3.26, 9.76, 13.31], [-4.89, 4.86, 14.88], [-3.28, 9.75, 16.64], [-4.8, 4.73, 18.07], [-6.51, 6.51, 6.77], [-4.88, 8.13, 8.32], [-6.5, 6.51, 10.01], [-4.88, 8.14, 11.63], [-6.5, 6.51, 13.29], [-4.88, 8.14, 14.87], [-6.46, 6.52, 16.58], [-4.94, 8.13, 17.96], [-6.51, 9.76, 6.77], [-8.14, 4.88, 8.32], [-6.5, 9.77, 10.01], [-8.14, 4.88, 11.63], [-6.5, 9.77, 13.27], [-8.13, 4.91, 14.84], [-6.48, 9.87, 16.54], [-8.21, 5.01, 17.9], [-3.25, 3.26, 6.77], [-1.63, 4.88, 8.32], [-3.25, 3.26, 10.01], [-1.63, 4.88, 11.63], [-3.26, 3.25, 13.26], [-1.64, 4.84, 14.86], [-3.32, 3.14, 16.5], [-1.69, 4.55, 17.94], [-3.25, 6.51, 6.77], [-1.63, 8.13, 8.32], [-3.25, 6.51, 10.01], [-1.63, 8.14, 11.63], [-3.26, 6.51, 13.31], [-1.65, 8.09, 14.89], [-3.3, 6.42, 16.63], [-1.76, 7.98, 18.09], [-0.0, 0.0, 6.77], [-11.39, 8.13, 8.32], [-13.01, 6.51, 10.01], [-11.39, 8.14, 11.63], [-0.0, 0.0, 13.29], [-11.38, 8.17, 14.86], [-0.01, 0.03, 16.59], [-11.23, 8.24, 18.07], [-0.0, 3.26, 6.77], [1.63, 4.88, 8.32], [0.0, 3.26, 10.01], [1.63, 4.88, 11.63], [-0.0, 3.25, 13.27], [1.62, 4.88, 14.86], [0.05, 3.19, 16.55], [1.58, 4.94, 17.96], [-0.0, 6.51, 6.77], [-1.63, 1.63, 8.32], [0.0, 6.51, 10.01], [-1.63, 1.63, 11.63], [-0.0, 6.5, 13.28], [-1.63, 1.59, 14.86], [-0.04, 6.42, 16.57], [-1.69, 1.55, 18.0], [-2.0, 3.7, 37.66], [-3.07, 6.28, 38.03], [0.72, 4.37, 37.34], [-4.42, 4.92, 35.73], [-1.48, 5.48, 35.35], [-0.16, 2.77, 34.97], [-3.63, 6.59, 33.34], [-2.34, 3.88, 32.94], [0.58, 4.41, 32.57], [-4.51, 4.96, 31.05], [-0.74, 3.07, 30.36], [-1.88, 5.68, 30.27], [-1.92, 3.63, 27.77], [-3.06, 6.23, 27.68], [0.71, 4.34, 26.99], [-4.37, 4.9, 25.47], [-1.46, 5.44, 25.1], [-0.17, 2.72, 24.69], [-3.55, 6.57, 23.06], [-2.27, 3.84, 22.64], [0.67, 4.39, 22.33], [-4.47, 5.02, 20.8], [-0.59, 3.12, 20.02], [-1.8, 5.78, 20.07], [-7.69, 8.58, 37.66], [-8.77, 11.16, 38.03], [-4.98, 9.25, 37.34], [-10.11, 9.8, 35.73], [-7.17, 10.36, 35.35], [-5.86, 7.66, 34.97], [-9.32, 11.47, 33.34], [-8.03, 8.76, 32.94], [-5.12, 9.29, 32.57], [-10.21, 9.84, 31.05], [-6.43, 7.96, 30.36], [-7.58, 10.56, 30.27], [-7.61, 8.51, 27.77], [-8.76, 11.12, 27.68], [-4.98, 9.22, 26.99], [-10.07, 9.78, 25.47], [-7.16, 10.32, 25.1], [-5.87, 7.61, 24.69], [-9.33, 11.35, 23.06], [-8.02, 8.67, 22.7], [-5.09, 9.19, 22.39], [-10.16, 9.67, 20.7], [-6.41, 7.73, 20.15], [-7.45, 10.33, 19.99], [-0.37, 6.95, 37.66], [-4.7, 3.02, 38.03], [-0.91, 1.12, 37.34], [-2.79, 8.18, 35.73], [-3.1, 2.23, 35.35], [1.46, 6.03, 34.97], [-5.26, 3.33, 33.34], [-0.71, 7.14, 32.94], [-1.05, 1.15, 32.57], [-2.88, 8.22, 31.05], [0.89, 6.33, 30.36], [-3.51, 2.43, 30.27], [-0.29, 6.88, 27.77], [-4.69, 2.98, 27.68], [-0.91, 1.09, 26.99], [-2.75, 8.15, 25.47], [-3.09, 2.18, 25.1], [1.45, 5.98, 24.69], [-5.21, 3.3, 23.08], [-0.62, 7.14, 22.67], [-0.93, 1.14, 22.34], [-2.8, 8.29, 20.73], [0.97, 6.4, 20.14], [-3.42, 2.61, 19.8], [-9.32, 5.33, 37.66], [-10.39, 7.9, 38.03], [-6.6, 6.0, 37.34], [-11.74, 6.55, 35.73], [-8.8, 7.11, 35.35], [-7.49, 4.4, 34.97], [-10.95, 8.21, 33.34], [-9.66, 5.51, 32.94], [-6.74, 6.04, 32.57], [-11.83, 6.59, 31.05], [-8.06, 4.7, 30.36], [-9.21, 7.31, 30.27], [-9.24, 5.25, 27.77], [-10.38, 7.86, 27.68], [-6.61, 5.97, 26.99], [-11.69, 6.53, 25.47], [-8.78, 7.06, 25.1], [-7.49, 4.35, 24.69], [-10.95, 8.11, 23.05], [-9.67, 5.42, 22.68], [-6.68, 6.01, 22.42], [-11.85, 6.4, 20.69], [-7.96, 4.57, 20.39], [-9.28, 7.04, 19.78]], "relaxed_positions_A": [[-9.76, 6.51, 6.77], [-8.14, 8.13, 8.32], [-9.76, 6.51, 10.01], [-8.14, 8.14, 11.63], [-9.76, 6.51, 13.25], [-8.13, 8.16, 14.84], [-9.75, 6.6, 16.49], [-7.96, 8.28, 17.97], [-9.76, 9.76, 6.77], [-8.14, 11.39, 8.32], [-9.76, 9.77, 10.01], [-8.14, 11.39, 11.63], [-9.76, 9.77, 13.28], [-8.14, 11.41, 14.84], [-9.77, 9.81, 16.61], [-8.14, 11.6, 17.94], [-6.51, 3.26, 6.77], [-4.88, 4.88, 8.32], [-6.5, 3.26, 10.01], [-4.88, 4.88, 11.63], [-3.26, 9.75, 13.29], [-4.89, 4.85, 14.86], [-3.28, 9.74, 16.62], [-4.83, 4.75, 18.03], [-6.51, 6.51, 6.77], [-4.88, 8.13, 8.32], [-6.5, 6.51, 10.01], [-4.88, 8.14, 11.63], [-6.51, 6.51, 13.27], [-4.88, 8.13, 14.84], [-6.47, 6.49, 16.54], [-4.96, 8.09, 17.9], [-6.51, 9.76, 6.77], [-8.14, 4.88, 8.32], [-6.5, 9.77, 10.01], [-8.14, 4.88, 11.63], [-6.5, 9.77, 13.26], [-8.13, 4.89, 14.83], [-6.49, 9.85, 16.51], [-8.18, 4.97, 17.88], [-3.25, 3.26, 6.77], [-1.63, 4.88, 8.32], [-3.25, 3.26, 10.01], [-1.63, 4.88, 11.63], [-3.26, 3.24, 13.26], [-1.65, 4.85, 14.85], [-3.32, 3.15, 16.5], [-1.67, 4.59, 17.91], [-3.25, 6.51, 6.77], [-1.63, 8.13, 8.32], [-3.25, 6.51, 10.01], [-1.63, 8.14, 11.63], [-3.26, 6.49, 13.29], [-1.66, 8.09, 14.87], [-3.31, 6.42, 16.6], [-1.76, 7.98, 18.07], [-0.0, 0.0, 6.77], [-11.39, 8.13, 8.32], [-13.01, 6.51, 10.01], [-11.39, 8.14, 11.63], [-0.01, -0.0, 13.26], [-11.38, 8.15, 14.83], [-0.03, 0.01, 16.52], [-11.35, 8.11, 17.99], [-0.0, 3.26, 6.77], [1.63, 4.88, 8.32], [0.0, 3.26, 10.01], [1.63, 4.88, 11.63], [-0.0, 3.25, 13.26], [1.62, 4.87, 14.84], [0.05, 3.2, 16.53], [1.6, 4.94, 17.91], [-0.0, 6.51, 6.77], [-1.63, 1.63, 8.32], [0.0, 6.51, 10.01], [-1.63, 1.63, 11.63], [-0.01, 6.5, 13.28], [-1.64, 1.6, 14.84], [-0.05, 6.44, 16.57], [-1.67, 1.6, 17.97], [-1.95, 3.72, 37.71], [-3.03, 6.3, 38.08], [0.76, 4.39, 37.38], [-4.37, 4.94, 35.78], [-1.43, 5.5, 35.4], [-0.12, 2.8, 35.02], [-3.58, 6.61, 33.39], [-2.29, 3.9, 32.98], [0.62, 4.43, 32.61], [-4.46, 4.98, 31.1], [-0.69, 3.09, 30.41], [-1.84, 5.7, 30.32], [-1.87, 3.65, 27.82], [-3.02, 6.26, 27.73], [0.76, 4.36, 27.04], [-4.33, 4.92, 25.52], [-1.41, 5.46, 25.15], [-0.13, 2.74, 24.74], [-3.51, 6.59, 23.1], [-2.22, 3.88, 22.66], [0.71, 4.41, 22.36], [-4.45, 5.04, 20.8], [-0.58, 3.12, 20.06], [-1.78, 5.79, 20.06], [-7.64, 8.6, 37.71], [-8.72, 11.18, 38.08], [-4.93, 9.27, 37.38], [-10.06, 9.82, 35.78], [-7.13, 10.38, 35.4], [-5.81, 7.68, 35.02], [-9.28, 11.49, 33.39], [-7.98, 8.79, 32.98], [-5.07, 9.31, 32.61], [-10.16, 9.87, 31.1], [-6.39, 7.98, 30.41], [-7.53, 10.58, 30.32], [-7.56, 8.53, 27.82], [-8.71, 11.14, 27.73], [-4.94, 9.24, 27.04], [-10.02, 9.8, 25.52], [-7.11, 10.34, 25.15], [-5.82, 7.63, 24.74], [-9.27, 11.38, 23.1], [-7.97, 8.71, 22.75], [-5.06, 9.24, 22.42], [-10.1, 9.73, 20.76], [-6.38, 7.78, 20.18], [-7.43, 10.41, 19.99], [-0.32, 6.98, 37.71], [-4.65, 3.04, 38.08], [-0.86, 1.14, 37.38], [-2.74, 8.2, 35.78], [-3.06, 2.25, 35.4], [1.51, 6.05, 35.02], [-5.21, 3.35, 33.39], [-0.66, 7.16, 32.98], [-1.0, 1.18, 32.61], [-2.84, 8.24, 31.1], [0.93, 6.35, 30.41], [-3.47, 2.45, 30.32], [-0.24, 6.9, 27.82], [-4.64, 3.0, 27.73], [-0.87, 1.11, 27.04], [-2.7, 8.17, 25.52], [-3.04, 2.2, 25.15], [1.5, 6.0, 24.74], [-5.15, 3.32, 23.11], [-0.59, 7.17, 22.7], [-0.93, 1.16, 22.38], [-2.79, 8.31, 20.75], [1.0, 6.41, 20.16], [-3.41, 2.62, 19.79], [-9.27, 5.35, 37.71], [-10.35, 7.92, 38.08], [-6.56, 6.02, 37.38], [-11.69, 6.57, 35.78], [-8.75, 7.13, 35.4], [-7.44, 4.42, 35.02], [-10.9, 8.24, 33.39], [-9.61, 5.53, 32.98], [-6.7, 6.06, 32.61], [-11.79, 6.61, 31.1], [-8.01, 4.72, 30.41], [-9.16, 7.33, 30.32], [-9.19, 5.27, 27.82], [-10.34, 7.88, 27.73], [-6.56, 5.99, 27.04], [-11.65, 6.55, 25.52], [-8.74, 7.08, 25.15], [-7.45, 4.37, 24.74], [-10.89, 8.13, 23.11], [-9.65, 5.46, 22.7], [-6.66, 6.04, 22.44], [-11.82, 6.48, 20.72], [-7.94, 4.63, 20.39], [-9.28, 7.1, 19.76]], "largest_force_eV_per_A": 0.047}, "run_times": ["structure search with the learned potential PET-MAD and D3 (176 atoms): 372 s on 16 vCPUs (AMD EPYC).", "r²SCAN+rVV10 relaxation of a slab in our DFT code, 5 runs (80 to 176 atoms): 252 to 1,457 s each on 16 vCPUs (Intel Xeon).", "r²SCAN+rVV10 single point of a slab in our DFT code, 2 runs (176 atoms): 460 to 685 s each on 60 vCPUs (Intel Xeon).", "r²SCAN+rVV10 single point of a slab in our DFT code, 3 runs (80 to 96 atoms): 203 to 791 s each on 16 vCPUs (Intel Xeon)."]}